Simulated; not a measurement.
{"formula": "CsSnI3", "space_group": "P4/mbm", "property": "orbital make-up of the electronic states", "method": {"name": "r²SCAN+rVV10, with Löwdin's projections of the states", "program": "our DFT code", "known_error": "In our tests on 61 crystals, our DFT code and VASP agreed within 0.05 eV on a centre and 1 point on a share nine times in ten, but another choice of orbitals often changes a share by 10 to 60% of itself, and typically moves a centre by 0.1 eV, or by 0.3 for an early metal's d and 0.7 for a metal's p."}, "notes": ["Our DFT code projects the states on free atoms' orbitals, made orthogonal by Löwdin's method, and our own script averages over energy, so counts and shares are approximate.", "A shell's centre is the mean energy of the middle 80% of its filled states, over all its element's atoms, and its marks are the means around their 10% and 90% points. Its count includes its share of the bonds, so a formally empty shell has one too.", "Energies are from the valence-band top, and states are counted down to −17 eV. A shell may have gaps between its marks, so its centre is a mean and needn't be a level. Weight in a distant band can pull a mark far out, and the centre too.", "The shares of the highest filled and the lowest empty state are means over any states that are degenerate with them. Those within 0.3 eV can differ, since a flatter band nearby can outweigh that state.", "The rest of the states lies in shells that aren't named, such as most elements' outer s, or in no orbital, as between the atoms. Most metals' empty p shells aren't projected on, so their neighbours' counts and shares take in part of that weight.", "The empty d shell of Cs isn't projected on, so the other atoms' shares take in part of that weight.", "These states are calculated without spin–orbit coupling, which would split Cs 5p, I 5p and Sn 5p, and could mix or swap the make-up of the band edges.", "The remaining notes are on the crystal's structure and ground state.", "A real form can lie above another if it is made at high pressure or temperature. DFT can also misrank two forms, as r²SCAN puts rutile above anatase, and hcp Co above bcc.", "The ground state's two gaps alone don't show whether spin–orbit coupling has inverted the bands.", "With spin–orbit coupling a gap in r²SCAN+rVV10 is usually too narrow, unless the bands are inverted, so it needn't be nearer the real one than the gap without."], "caution": "Some of these results are doubtful; see the notes after them.", "values": {"filled_shells": {"Cs 5p": {"electrons_per_atom": 6.0, "centre_eV": -9.2, "lower_mark_eV": -9.2, "upper_mark_eV": -9.2}, "Sn 5s": {"electrons_per_atom": 1.9, "centre_eV": -6.56, "lower_mark_eV": -9.7, "upper_mark_eV": -1.5}, "Sn 5p": {"electrons_per_atom": 1.8, "centre_eV": null, "lower_mark_eV": null, "upper_mark_eV": -2.4}, "I 5p": {"electrons_per_atom": 5.4, "centre_eV": -2.97, "lower_mark_eV": -4.7, "upper_mark_eV": -2.0}}, "shares_within_0.3_eV_of_the_valence_band_top_percent": {"I 5p": 51, "Sn 5s": 31, "Sn 5p": 15, "the rest": 3}, "shares_within_0.3_eV_of_the_conduction_band_bottom_percent": {"Sn 5p": 78, "I 5p": 8, "Sn 5s": 2, "the rest": 12}, "shares_of_the_highest_filled_state_percent": {"I 5p": 62, "Sn 5s": 37, "the rest": 1}, "shares_of_the_lowest_empty_state_percent": {"Sn 5p": 86, "the rest": 14}}, "structure": {"cell": {"a": 8.567, "c": 6.254}, "sites": [["Cs", "2c", 0, 0.5, 0.5], ["Sn", "2a", 0, 0, 0], ["I", "2b", 0, 0, 0.5], ["I", "4g", 0.1946, 0.6946, 0]], "relaxed_in": "r²SCAN+rVV10", "starting_structure": "a measured one from the Crystallography Open Database"}, "ground_state": {"method": "r²SCAN+rVV10", "program": "our DFT code", "energy_above_hull_meV_per_atom": 20, "magnetic_order": "none"}, "notes_on_the_results": {"notes": ["Part of Sn 5p lies far down, among the s bands, which pull its lower mark down to −13.2 eV, and can pull its centre too, which comes out at −5.10 eV, so neither is given as a value.", "The highest energy at which Cs 5p holds most of the states is −9.11 eV, and the next band begins 0.35 eV above that.", "At the valence-band top the band is so light that few k-points lie near it, so the shares within 0.3 eV of it may be off by 10 points.", "The remaining notes are on the crystal's structure and ground state.", "The crystal lies 20 meV per atom above another structure of this formula, a measured one (COD 4117956) in space group Pnma.", "In r²SCAN+rVV10, a gap as narrow as this crystal's is often half the real one, or less."]}, "run_times": {"this_property": ["Our DFT code, r²SCAN+rVV10 single point with density of states (10 atoms, 80 k-points, 441-point k-mesh for the density of states): 41 s on 16 vCPUs (AMD EPYC)."]}}